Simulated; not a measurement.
{"formula": "KAg2GaF6", "space_group": "P2_1/c", "property": "Bader charges", "method": {"name": "r²SCAN, with Bader's analysis of the density", "program": "our DFT code", "known_error": "In our tests on over 100 crystals, our DFT code's and VASP's mean charges of an element differed by 0.01 e in the median, and by about 0.3 e at most, in perchlorates, where our DFT code's match a calculation with all the electrons."}, "notes": ["A Bader charge is not an oxidation state: in a salt it's usually smaller, and in an alloy it also counts how the atoms share the space.", "Our own script averages the atoms' charges, and gives any maximum of the density on a bond between two like atoms of a non-metal or metalloid to those atoms.", "The remaining notes are on the crystal's structure and ground state.", "r²SCAN puts Cu's and Ag's filled d levels too high, so such a compound's gap is typically 1 to 2 eV too narrow, and can close."], "structure": {"cell": {"a": 5.789, "b": 6.153, "c": 9.985, "beta": 124.43}, "sites": [["K", "2a", 0, 0, 0], ["Ag", "4e", 0.2226, 0.0464, 0.739], ["Ga", "2d", 0.5, 0, 0.5], ["F", "4e", 0.1927, 0.1588, 0.4637], ["F", "4e", 0.2565, 0.745, 0.8995], ["F", "4e", 0.418, 0.0965, 0.2958]], "relaxed_in": "r²SCAN", "starting_structure": "a calculated one from the Alexandria database"}, "values": {"mean_charges_e": {"K": 0.89, "Ag": 0.79, "Ga": 2.19, "F": -0.78}, "mean_basin_volumes_Å3": {"K": 18.2, "Ag": 20.0, "Ga": 6.5, "F": 13.6}}, "ground_state": {"method": "r²SCAN", "program": "our DFT code", "energy_above_hull_meV_per_atom": 17, "magnetic_order": "none"}, "run_times": {"this_property": ["Our DFT code, r²SCAN single point with Bader charges (20 atoms, 140 k-points): 12 s on 16 vCPUs (Intel Xeon)."]}}